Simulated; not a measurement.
{"formula": "Sc4AuSnN", "space_group": "Cmcm", "property": "relaxed structure and formation energy", "method": {"name": "r²SCAN", "program": "our DFT code", "known_error": "On alloys and other crystals with few anions or none in our tests, it missed measured formation enthalpies by 0.05 eV per atom and volumes by 1.5% on average. Its competing phases and elements may have used any of our builds. Put on one zero, their energies agreed within 0.13 meV per atom in nine of ten, but about one magnetic run in fifty ended in another state."}, "notes": ["A learned potential took the relaxation's first steps, and DFT finished it. No distortion of lower symmetry was looked for, except any that an order of spins or orbitals brings, so the crystal may be unstable against one.", "The values with spin–orbit coupling rest on a further run, with no atom moved. All the others leave it out. In our tests on six compounds, our DFT code and VASP differed by 0.01 eV per atom on average in the coupling's effect on the formation energy.", "The hull is built from a list of measured and predicted phases of these elements, in the same method. Most of those were relaxed by a learned potential and then loosely by DFT, which in a few left the potential's cell as it was.", "In our tests the cohesive energies of 22 transition metals missed by 0.4 eV per atom on average, and a compound carries its elements' errors in proportion.", "The states at the Fermi level are averaged over about 0.1 eV.", "A label such as Sc1 counts that element's sites, in the structure's order.", "Our list of phases has no other structure of this formula, so none was compared."], "structure": {"cell": {"a": 6.193, "b": 14.28, "c": 6.177}, "sites": [["Sc", "4c", 0, 0.0774, 0.25], ["Sc", "4c", 0, 0.4068, 0.25], ["Sc", "8d", 0.25, 0.25, 0], ["Au", "4c", 0, 0.8836, 0.25], ["Sn", "4c", 0, 0.6085, 0.25], ["N", "4c", 0, 0.25, 0.25]], "relaxed_in": "r²SCAN", "before_relaxation": {"source": "a calculated one from the Alexandria database", "space_group": "Cmcm", "cell": {"a": 6.227, "b": 14.351, "c": 6.207}, "sites": [["Sc", "4c", 0, 0.0788, 0.25], ["Sc", "4c", 0, 0.4065, 0.25], ["Sc", "8d", 0.25, 0.25, 0], ["Au", "4c", 0, 0.8845, 0.25], ["Sn", "4c", 0, 0.6085, 0.25], ["N", "4c", 0, 0.2499, 0.25]]}}, "values": {"formation_energy_eV_per_atom": -1.097, "energy_above_hull_meV_per_atom": 85, "cohesive_energy_eV_per_atom": 5.04, "band_gap_eV": 0.0, "states_at_fermi_level_per_eV_per_atom": 0.55, "unenhanced_sommerfeld_coefficient_mJ_per_K2_per_mol_of_atoms": 1.3, "density_g_per_cm3": 6.19, "volume_Å3_per_atom": 19.51, "magnetic_order": "none", "formation_energy_with_spin_orbit_eV_per_atom": -1.115, "band_gap_with_spin_orbit_eV": 0.0, "states_at_fermi_level_with_spin_orbit_per_eV_per_atom": 0.53, "dimensions_of_bonding": 3, "is_polar": false, "nearest_neighbours_Å": {"Sc–N": 2.19, "Sc–Au": 2.77, "Sc–Sn": 2.88}, "neighbours": {"Sc1": "1 N at 2.46 Å, 3 Au (1 at 2.77 and 2 at 3.14 Å), 2 Sn at 3.13 Å and 4 Sc at 3.29 Å", "Sc2": "1 N at 2.24 Å, 3 Sn (1 at 2.88 and 2 at 3.10 Å), 2 Au at 3.11 Å and 4 Sc at 3.13 Å", "Sc3": "2 N at 2.19 Å (180° apart), 2 Au at 2.90 Å, 2 Sn at 2.98 Å and 8 Sc at 3.09 to 3.29 Å", "Au": "9 Sc at 2.77 to 3.14 Å", "Sn": "9 Sc at 2.88 to 3.13 Å", "N": "6 Sc (4 at 2.19, 1 at 2.24 and 1 at 2.46 Å) [NSc₆ octahedron, uneven bonds]"}, "shortest_distances_of_other_pairs_Å": {"Au–Sn": 3.93}, "lowest_mixture_of_other_formulas": [{"formula": "Sc5Sn3", "space_group": "P6_3/mcm", "share_of_atoms": 0.381, "formation_energy_eV_per_atom": -0.753, "structure_is_from": "the Materials Project"}, {"formula": "Sc3AuN", "space_group": "Imma", "share_of_atoms": 0.238, "formation_energy_eV_per_atom": -1.332, "structure_is_from": "OQMD"}, {"formula": "ScN", "space_group": "Fm-3m", "share_of_atoms": 0.191, "formation_energy_eV_per_atom": -2.18, "structure_is_from": "the Materials Project"}, {"formula": "ScAu", "space_group": "Cmcm", "share_of_atoms": 0.191, "formation_energy_eV_per_atom": -0.86, "structure_is_by_analogy": true}], "energy_above_that_mixture_meV_per_atom": 85}, "notes_on_the_results": {"notes": ["The formation energy is relative to hcp Sc (ferromagnetic in r²SCAN, unlike the real metal; the moments lower that metal by about 40 meV per Sc atom), fcc Au, grey Sn and N₂ molecules.", "The ScAu in the mixture lies 5 meV per atom below a measured form, which is in space group Pm-3m (COD 1510291).", "No lower state came from starting with parallel or opposed spins."]}, "run_times": {"relaxation_and_ground_state": ["The learned potential PET-MAD, first guess at the structure, which DFT may not use (14 atoms): 16 s on 4 vCPUs (Intel Xeon).", "Our DFT code, r²SCAN single point, 8 runs (14 atoms): from 29 s (120 k-points, light settings) to 58 s (120 k-points, spin-polarised, light settings) on 4 vCPUs (Intel Xeon), summing to 5.7 min.", "Our DFT code, r²SCAN single point, 4 runs (14 atoms): from 23 s to 41 s (both of those: 120 k-points, spin-polarised, light settings) on 16 vCPUs (Intel Xeon), summing to 1.9 min.", "Our DFT code, r²SCAN relaxation (14 atoms, 144 k-points, 6 steps): 24 s on 16 vCPUs (Intel Xeon).", "Our DFT code, r²SCAN single point with band energies (14 atoms, 200 k-points, bands at 166 k-points): 27 s on 16 vCPUs (Intel Xeon).", "Our DFT code, r²SCAN single point with density of states (14 atoms, 90 k-points, 720-point k-mesh for the density of states): 39 s on 16 vCPUs (Intel Xeon).", "Our DFT code, r²SCAN+SOC single point with density of states (14 atoms, 90 k-points, 720-point k-mesh for the density of states): 97 s on 16 vCPUs (Intel Xeon).", "Together these used 1.7 vCPU-hours."]}}